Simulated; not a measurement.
{"formula": "Tl2Ti(BO3)2", "space_group": "R-3m", "property": "band gap", "method": {"name": "HSE06, without phonons or spin–orbit coupling, but for the values that name the coupling", "program": "dft", "known_error": "In our tests on 25 oxides of early transition metals to which it gave 2 to 4 eV, HSE06 missed the measured gap, mostly an edge of absorption, by 0.4 eV on average, and was usually too wide."}, "notes": ["HSE06's band edges were sought on its k-mesh, at points where the ground state's bands lie at or near their edges, and where its own levels pointed to a narrower gap. So a place that symmetry doesn't fix is usually taken from those bands, and is only rough.", "The change that spin–orbit coupling makes to the gap is from HSE06 made self-consistent with it.", "Coordinates of k are in the reciprocal axes of the conventional cell."], "caution": "The crystal's structure or ground state is in some doubt; see the notes after the results.", "values": {"band_gap_eV": 3.77, "gap_type": "indirect", "valence_top_at": "near k = (0.33, 0, 1.33)", "conduction_bottom_at": "Γ", "least_direct_gap_eV": 3.88, "least_direct_gap_at": "Γ", "band_gap_with_spin_orbit_eV": 3.75, "least_direct_gap_with_spin_orbit_eV": 3.88}, "structure": {"cell": {"a": 5.122, "c": 19.094}, "sites": [["Tl", "6c", 0, 0, 0.2126], ["Ti", "3a", 0, 0, 0], ["B", "6c", 0, 0, 0.3911], ["O", "18h", 0.1547, 0.8453, 0.6069]], "relaxed_in": "r²SCAN+rVV10", "starting_structure": "a calculated one, made by putting other elements into a structure from the Materials Project or the Crystallography Open Database and relaxing it with the learned potential PET-OMat"}, "ground_state": {"method": "r²SCAN+rVV10", "program": "dft", "energy_above_hull_meV_per_atom": 13, "band_gap_eV": 2.59, "band_gap_with_spin_orbit_eV": 2.6, "magnetic_order": "none"}, "notes_on_the_results": {"notes": ["The remaining notes are on the crystal's structure and ground state.", "The crystal's strongest bonds, judged by their lengths, formed layers before its relaxation, and now form a three-dimensional network."]}, "run_times": {"this_property": ["HSE06 single point with band energies, 3 runs (11 atoms): from 5 s (25 k-points, bands at 1 k-point) to 28 s (108 k-points, bands at 4 k-points) on 16 vCPUs, summing to 44 s.", "HSE06+SOC single point with band energies (11 atoms, 25 k-points, bands at 1 k-point): 39 s on 16 vCPUs (Intel Xeon).", "Together these used 22 vCPU-minutes."]}}